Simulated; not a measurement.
{"formula": "Mo2Zn9Ga3", "space_group": "P-3m1", "property": "electron–phonon coupling and superconductivity", "method": {"name": "Harmonic phonons and their coupling to the electrons by linear response in r²SCAN, without spin–orbit coupling, and then the isotropic Eliashberg equations, with an assumed μ* of 0.13, the conventional value (arXiv:cond-mat/9604124), which we take at the phonons' root mean square energy", "program": "dft", "known_error": "In our tests on 39 superconductors it gave 0.3 to 5.5 times the measured transition temperature, and typically 1.3 times, on 20 its λ was typically 1.5 times the value inferred from experiment, and a few metals that hardly superconduct, or don't, got transitions of up to 12 K."}, "notes": ["The mesh of phonons stands for a supercell 13 Å wide. The electrons' smearing of 0.4 eV, with which the phonons were calculated, can hide a weak charge-density wave. For the sums over the Fermi surface, the phonons and their coupling were interpolated onto a much denser mesh.", "A transition temperature of zero means that none was found down to 0.1 K.", "Our own script gets the gap at 0 K, which is Δ and not 2Δ, from the isotropic transition by Mitrović's fit, the coherence length from that gap, and the penetration depth from λ and the plasma energy, as means over directions for a crystal without defects."], "caution": "Some of these results are doubtful; see the notes after them.", "values": {"electron_phonon_coupling_lambda": 0.37, "lambda_by_the_element_that_moves": {"Mo": 0.05, "Zn": 0.23, "Ga": 0.08}, "three_lowest_branches_share_of_lambda_percent": 13, "most_strongly_coupled_share_of_the_zone_that_gives_half_of_lambda_percent": 46, "superconducting_temperature_K": 0.14, "superconducting_temperature_at_other_mu_star_K": {"0.10": 0.41, "0.16": 0}, "superconducting_temperature_anisotropic_K": 0.18, "superconducting_temperature_by_mcmillans_formula_K": 0.16, "superconducting_temperature_by_allen_and_dynes_formula_K": 0.17, "superconducting_gap_meV": 0.021, "london_penetration_depth_nm": 55, "coherence_length_nm": 4700, "sommerfeld_coefficient_with_phonon_enhancement_mJ_per_K2_per_mol_of_formula_units": 11, "states_of_both_spins_at_fermi_level_per_eV_per_atom": 0.24, "plasma_energy_eV": 4.2, "root_mean_square_fermi_speed_1e6_m_per_s": 0.66, "coupling_weighted_logarithmic_mean_phonon_energy_meV": 16, "coupling_weighted_root_mean_square_phonon_energy_meV": 19, "lambda_times_mean_square_phonon_energy_meV2": 140, "phonon_energy_below_which_half_of_lambda_lies_meV": 17, "highest_phonon_energy_meV": 37}, "structure": {"cell": {"a": 5.421, "c": 8.686}, "sites": [["Mo", "2d", "1/3", "2/3", 0.2606], ["Zn", "3e", 0.5, 0, 0], ["Zn", "6i", 0.1598, 0.8402, 0.7586], ["Ga", "3f", 0.5, 0, 0.5]], "relaxed_in": "r²SCAN", "starting_structure": "a calculated one from the Materials Project"}, "ground_state": {"method": "r²SCAN", "program": "dft", "energy_above_hull_meV_per_atom": 0, "magnetic_order": "none"}, "notes_on_the_results": {"notes": ["The anisotropic transition temperature is from equations that let the gap vary over the Fermi surface, and follow the density of states away from the Fermi level. At a quarter of that temperature, the middle 90% of the states at the Fermi level have gaps of 0.016 to 0.033 meV, a spread of 65% of their mean. With a transition under 1 K, that spread is unsure, and isn't among the values.", "With an eighth of the points on the mesh for the Fermi surface, λ comes out within 1%, and the transition within 0.1 K. The full mesh's density of states is within 3% of the converged one. The phonons' own mesh wasn't refined. The phonons were calculated directly at none of the wavevectors that would double the primitive cell, so an instability there could be missed."]}, "run_times": {"this_property": ["r²SCAN single point, 2 runs (14 atoms): 10 s (75 k-points) and 35 s (450 k-points) on 4 vCPUs (Intel Xeon).", "r²SCAN relaxation (14 atoms, 240 k-points, 2 steps): 5 s on 16 vCPUs (AMD EPYC).", "r²SCAN DFPT electron–phonon coupling with its ground state, Boltzmann resistivity and Eliashberg equations (14 atoms, 243 k-points, 9-point q-mesh, 4,608-point fine k- and q-mesh): 28 min on 60 vCPUs (Intel Xeon).", "Together these used 28 vCPU-hours."]}}